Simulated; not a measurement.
{"series": "Capture at the levels of Al_Si in α-quartz SiO₂", "what_changes": "the charge", "about": "These values are gathered from the members' own records, and the series may have further members that aren't given here. A pair of members is compared in the methods that have both. The methods disagree on it if two put it in opposite orders, each by more than any stated margin, and it's otherwise too close to tell if one is within that margin. Signs are counted likewise. A percentage is null where the mean size is within the margin. Agreement between methods doesn't show that they're right.", "quantities": [{"quantity": "the level above the valence band, in eV", "methods_and_checks": ["DFT, in supercells of 120 to 224 sites, with the screened hybrid HSE06, r²SCAN with 1/ε∞ of exact exchange (DD-r²SCAN), the middle-range hybrid HISS and plain r²SCAN. Each has its own band edges and its own curves, along the line between the two charges' minima. A small v is a vacancy. HSE06's levels passed their lab check, missing 55 measured ones, mostly in Si, Ge and GaN, by 0.13 eV on average (10% of the gap), while HISS's and r²SCAN's failed it. HSE06's differences within a host missed by 0.14 eV, nearly their own mean size, its only three in oxides were about 0.4 eV too shallow, and no gate oxide or silicon nitride was checked."], "members": [{"member": "(+1/0)", "note": "Its own record has further notes. It's outside the gap in r²SCAN.", "DD-r²SCAN": 1.86, "HISS": 0.74}, {"member": "(0/-1)", "note": "Its own record has further notes.", "HSE06": 1.32, "DD-r²SCAN": 3.06, "HISS": 1.91, "r²SCAN": 0.85}]}, {"quantity": "the mean of the two charges' relaxation energies, in eV", "methods_and_checks": ["DFT, in supercells of 120 to 224 sites, with the screened hybrid HSE06, r²SCAN with 1/ε∞ of exact exchange (DD-r²SCAN), the middle-range hybrid HISS and plain r²SCAN. Each has its own band edges and its own curves, along the line between the two charges' minima. A small v is a vacancy. These missed their lab check: 20 in HSE06, mostly in GaN, were too large by 0.17 eV on average (53% of their mean), as an offset and not a factor, though changes within a host were good to 28%."], "members": [{"member": "(+1/0)", "note": "Its own record has further notes. HSE06's and HISS's rest on an extended curve.", "DD-r²SCAN": 1.63, "HISS": 1.51}, {"member": "(0/-1)", "note": "Its own record has further notes. r²SCAN's rests on an extended curve.", "HSE06": 1.03, "DD-r²SCAN": 1.65, "HISS": 1.5, "r²SCAN": 0.58}]}, {"quantity": "the classical barrier to capturing a hole, in eV, where the level is in the gap and the curves give one under 2.5", "methods_and_checks": ["DFT, in supercells of 120 to 224 sites, with the screened hybrid HSE06, r²SCAN with 1/ε∞ of exact exchange (DD-r²SCAN), the middle-range hybrid HISS and plain r²SCAN. Each has its own band edges and its own curves, along the line between the two charges' minima. A small v is a vacancy. These missed their lab check: half of 16 in HSE06 were 0.12 to 2.3 eV where the measured activation energy is under 0.09, so a high one doesn't show that the real capture is slow."], "members": [{"member": "(+1/0)", "note": "Its own record has further notes. HSE06's, DD-r²SCAN's and HISS's rest on an extended curve.", "DD-r²SCAN": 0.02, "HISS": 0.08}, {"member": "(0/-1)", "note": "Its own record has further notes. DD-r²SCAN's and r²SCAN's rest on an extended curve. In HSE06 the carrier moves to other atoms on the way to the valence band, and the curves follow it.", "r²SCAN": 0.05}]}]}